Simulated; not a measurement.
{"formula": "Zn4Ta2O9", "space_group": "P-3c1", "property": "surface energy and band edges", "of": {"face": "(1 0 -1 0)", "termination": "Zn2O2, with O at 0.21 Å beneath it as cut"}, "method": {"name": "r²SCAN on a slab, with HSE06 for the band edges that are marked so", "program": "dft", "known_error": "In our tests on ten faces, ionisation energies were on average 0.4 eV off in HSE06 and 0.8 in r²SCAN, and up to 1.1 and 1.7 too low (MgO), and seven faces' affinities 0.3 and 0.4 eV off on average, and up to 0.9 and 1.2; the surface energy is untested."}, "notes": ["The cut breaks 21.9 Zn–O (1.99 to 2.31 Å) bonds per nm², for the two new faces together.", "The slab is bare and stoichiometric. A learned potential (PET-OMat) chose its cut and starting positions, from which r²SCAN relaxed it, with its middle held. A reconstruction may have been missed.", "The values leave out spin–orbit coupling.", "The remaining notes are on the crystal's structure and ground state.", "In a wide-gap oxide of Ti, V, Nb, Ta, Mo or W, the gap in r²SCAN is typically 0 to 15% below the measured edge of absorption, by our tests."], "structure": {"cell": {"a": 5.172, "c": 14.151}, "sites": [["Zn", "4d", "1/3", "2/3", 0.0159], ["Zn", "4d", "1/3", "2/3", 0.3011], ["Ta", "4c", 0, 0, 0.1408], ["O", "6f", 0.2859, 0, 0.25], ["O", "12g", 0.022, 0.3415, 0.9158]], "relaxed_in": "r²SCAN", "starting_structure": "a calculated one from the Materials Project", "slab": {"atoms": 150, "thickness_A": 22.4, "surface_cell": {"a": 5.17, "b": 14.15, "gamma": 90.0}}}, "values": {"surface_energy_J_per_m2": 0.95, "ionisation_energy_eV": 6.54, "electron_affinity_eV": 2.98, "ionisation_energy_hse06_eV": 7.32, "electron_affinity_hse06_eV": 2.55, "gap_at_face_eV": 3.56, "tensile_surface_stress_averaged_over_directions_N_per_m": -0.4, "outer_atoms_move_out_from_slab_middle_A": {"O": 0.01, "Zn": -0.26}}, "ground_state": {"method": "r²SCAN", "program": "dft", "energy_above_hull_meV_per_atom": 31, "magnetic_order": "none"}, "run_times": {"this_property": ["The learned potential PET-OMat, first guess at the structure, which DFT may not use (30 atoms): 9 s on 4 vCPUs (Intel Xeon).", "The learned potential PET-OMat, screening and relaxations of candidate slabs, 4 runs: from 2.0 min (at most 128 atoms, 1 face) to 11 min (at most 128 atoms, 11 faces) on 16 vCPUs, summing to 25 min.", "r²SCAN relaxation in a fixed cell (30 atoms, 16 k-points, cell with vacuum, 5 steps): 11 s on 4 vCPUs (AMD EPYC 9R45).", "r²SCAN relaxation in a fixed cell (90 atoms, 8 k-points, cell with vacuum, 6 steps): 48 s on 16 vCPUs (Intel Xeon 6975P-C).", "r²SCAN single point, 4 runs: from 8 s (30 atoms, 32 k-points) to 78 s (90 atoms, 8 k-points, cell with vacuum) on 4 vCPUs, summing to 2.9 min.", "r²SCAN relaxation in a fixed cell, 4 runs (cell with vacuum): from 8 s (60 atoms, 16 k-points, 6 steps) to 2.9 min (150 atoms, 8 k-points, 7 steps) on 16 vCPUs, summing to 6.8 min.", "r²SCAN single point, 6 runs (cell with vacuum): from 9 s (90 atoms, 3 k-points) to 2.5 min (150 atoms, 8 k-points) on 16 vCPUs, summing to 6.2 min.", "r²SCAN single point, 2 runs (30 atoms): 10 s (9 k-points, cell with vacuum) and 64 s (48 k-points) on 4 vCPUs (Intel Xeon).", "r²SCAN single point with band energies, 3 runs (cell with vacuum): from 32 s (60 atoms, 16 k-points, bands at 14 k-points) to 7.8 min (150 atoms, 8 k-points, bands at 22 k-points) on 16 vCPUs (Intel Xeon), summing to 12 min.", "r²SCAN single point with band energies (30 atoms, 36 k-points, bands at 1 k-point): 22 s on 4 vCPUs (Intel Xeon).", "HSE06 single point (30 atoms, 36 k-points): 22 s on 16 vCPUs (AMD EPYC).", "HSE06 single point, 3 runs (cell with vacuum): from 32 s (30 atoms, 9 k-points) to 3.6 min (90 atoms, 3 k-points) on 16 vCPUs (Intel Xeon), summing to 7.1 min.", "Together these used 16 vCPU-hours.", "These runs were for 3 cuts of its faces together."]}}